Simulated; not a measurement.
{"about": "The threshold displacement energy is the least kinetic energy that one atom of a crystal has to be given for a defect to be left behind. It decides which ions and electrons damage the crystal in plasma etching, ion implantation and electron microscopy, and it depends strongly on the direction of the kick.", "case": "As, bonded to 2 Ga and 2 In, in InGaAs2 (CuAu-ordered zinc blende structure), kicked in one direction (random direction 1, along [0.53 −1 −0.79], 57° from pointing at a bonded neighbour)", "series": ["Displacing As, bonded to 2 Ga and 2 In, in InGaAs2 (CuAu-ordered zinc blende structure), as the kick's direction (indexed in pseudo-cubic axes) changes", "Displacing an atom Z, bonded to 2 A and 2 X, in crystals AXZ2 of the CuAu-ordered zinc blende structure, with the kick's direction fixed (random direction 1, along [0.53 −1 −0.79], 57° from pointing at a bonded neighbour), as the crystal changes"], "method": "Born–Oppenheimer molecular dynamics in r²SCAN, in VASP (plane waves to 300 eV, the PAW files In_d_GW, Ga, As, one mean-value k-point, no spin, and Gaussian smearing of 0.1 eV), in a cell of 144 atoms at the lattice constants of r²SCAN. One atom of the relaxed crystal is given the kick, and our own velocity Verlet integrator moves the atoms on VASP's forces. Friction on the half of the atoms that lie farthest from the kick stands in for the rest of the crystal. A trajectory ends once every atom is back on a site of its own element, though not necessarily its first one, or once the damage has stopped changing. What is left is then relaxed, and counts as damage if an atom is still out of place and the cell lies over 0.5 eV above the perfect one. The kick is raised in strides of 20%, or more while no atom gets far, and the first stride that leaves damage is halved. Where an atom first went over 1.8 bonds and came back, at under two thirds of the threshold, the kicks 9.5% on either side are tried too. This ordered crystal stands in for the alloy in chips, which is random.", "limits": "The nuclei are classical and start at rest, with no thermal or zero-point motion, which would blur the threshold. The electrons stay in their lowest state without spin, so excited states and doping play no part. The cell as a whole is neutral, though a vacancy and an interstitial in it can take opposite charges. Damage counts as lasting if it's still there at the end, however small the barrier to its healing, so much of it may not survive at room temperature. A stronger kick doesn't always leave more damage, and a narrow window of damage can be missed between the kicks that were tried, or below them.", "tests_of_the_method": "The cell's size, the friction and the rules for ending a trajectory were tested without DFT, on 180 thresholds in eight classical models of Si, diamond, SiC, GaN, CdTe, quartz and MgO, against longer runs in cells of about 4,000 atoms with no friction, and with the damage relaxed in both. Of the thresholds for any damage, 60% were the same and 86% within 20%, but 8% differed by over a factor of 1.5, and those for a vacancy and an interstitial did about as well. In the same models a search in steps of 9.5% found a lower window of damage in a tenth of the cases, a median 30% lower. The PAW files' errors at short range are from two free atoms' energy in r²SCAN, in VASP at 400 eV, less that with all electrons, in PySCF. Of 24 relaxed vacancy–interstitial pairs that were drawn at random (in Al2O3, AlN, GaAs, Ge, MgO, Si3N4, SiC, SiGe, SiO2), and run for 0.5 ps at about 250 K, 24 lasted. ", "lab_check": "In tetrahedral semiconductors this method passed its check against measurements. It sets r²SCAN's least threshold for a vacancy and an interstitial, over 10 to 16 directions, against one study's least threshold for each atom, as measured by irradiation with electrons: Si in Si, 10.4 against 12.9 eV (−19%, Loferski and Rappaport, Phys. Rev. 111, 432 (1958)); Ge in Ge, 9.52 against 14.5 eV (−34%, Loferski and Rappaport, Phys. Rev. 111, 432 (1958)); C in diamond, 31.1 against 35 eV (−11%, Phys. Rev. B 14, 3690 (1976)); C in SiC (3C), 18 against 21 eV (−14%, Limoge, C. R. Physique 9, 370 (2008)); As in GaAs, 10.4 against 10 eV (+4%, Barry et al., IEEE Trans. Nucl. Sci. 37, 1726 (1990)); P in InP, 10.4 against 8 eV (+30%, Massarani and Bourgoin, Phys. Rev. B 34, 2470 (1986)); Ga in GaN, 23.7 against 19 eV (+25%, IEEE Trans. Nucl. Sci. (2002)). The median error is 19%, against a pass mark of 25%. Of the 13 pairs whose measured values differ by a factor of 1.5 or more, 11 are in the right order, against a mark of 80%, and the error in their log ratios is 32% of those ratios' size, against a mark of 50%. Our rule for an empty site was changed after InP's first results had been seen. That is 7 of the 14 atoms that were planned, and the rest were left out for their cost and their little use in chips. Indium in InP wasn't among them, as its two measurements disagree (3 to 4 eV, and 6.7), but our 10.4 eV is at least 55% over both, and with 6.7 the pairs' order would just miss its mark. Our damage may be among any element and has to last only a picosecond or less, whereas a measurement is put down to one element, and sees only defects that last far longer.", "crystal_in_r²SCAN": {"name": "InGaAs2 (CuAu-ordered zinc blende structure)", "axes_in_which_directions_are_indexed_Å": {"a": [4.153, 4.153, 0.0], "b": [-4.153, 4.153, 0.0], "c": [0.0, 0.0, 5.921]}, "volume_per_atom_Å³": 25.53, "masses_Da": {"In": 114.82, "Ga": 69.72, "As": 74.92}, "shortest_distance_between_the_supercell's_images_Å": 17.2, "the_struck_atom's_bonds_Å": {"Ga": [2.48, 2.48], "In": [2.62, 2.62]}, "the_struck_atom's_Bader_charge": -0.73, "mean_Bader_charges": {"In": 0.78, "Ga": 0.68, "As": -0.73}}, "direction": {"name": "random direction 1, along [0.53 −1 −0.79], 57° from pointing at a bonded neighbour", "unit_vector": [0.781, -0.241, -0.577], "atoms_near_its_line": [{"element": "Ga", "ahead_Å": 0.83, "aside_Å": 2.34}, {"element": "In", "ahead_Å": 1.42, "aside_Å": 2.2}, {"element": "As", "ahead_Å": 3.96, "aside_Å": 1.77}, {"element": "In", "ahead_Å": 4.66, "aside_Å": 1.54}]}, "threshold_displacement_energy_in_r²SCAN": {"for_any_lasting_damage": {"eV": 11.4, "between_eV": [10.9, 11.9]}, "for_a_vacancy_and_an_interstitial": {"eV": 11.4, "between_eV": [10.9, 11.9]}, "about": "Each is the middle of the two kicks that it lies between. The second needs an empty site: one that is left over when as many sites as possible are each given an atom of their own, within 0.8 of their shortest bond, or 0.65 for an atom of another element that has a nearer site. The second is usually sought up to three times the first, or 153 eV. The first also counts switched bonds and swapped atoms, if they cost over 0.5 eV. Either counts damage among any of the crystal's elements, and not only the struck one."}, "kicks_tried_in_r²SCAN": [{"kick_eV": 6.91, "outcome": "no damage: the crystal healed", "farthest_move_of_the_struck_atom_Å": 2.58, "most_kinetic_energy_of_another_atom_eV": 0.4, "fs": 271, "steps": 52, "drift_in_energy_as_percent_of_the_kick": 0.0}, {"kick_eV": 8.29, "outcome": "no damage: the crystal healed", "farthest_move_of_the_struck_atom_Å": 2.9, "most_kinetic_energy_of_another_atom_eV": 0.7, "fs": 372, "steps": 72, "drift_in_energy_as_percent_of_the_kick": 0.0}, {"kick_eV": 9.95, "outcome": "no damage: the crystal healed", "farthest_move_of_the_struck_atom_Å": 3.46, "most_kinetic_energy_of_another_atom_eV": 0.9, "fs": 649, "steps": 104, "drift_in_energy_as_percent_of_the_kick": 0.5}, {"kick_eV": 10.9, "outcome": "no damage: the crystal healed", "farthest_move_of_the_struck_atom_Å": 4.06, "most_kinetic_energy_of_another_atom_eV": 0.9, "fs": 591, "steps": 98, "drift_in_energy_as_percent_of_the_kick": -0.9}, {"kick_eV": 11.9, "outcome": "damage (empty sites: 1 As; atoms between sites or sharing one: 1 As)", "farthest_move_of_the_struck_atom_Å": 5.91, "most_kinetic_energy_of_another_atom_eV": 0.4, "stored_energy_eV": 6.18, "fs": 938, "steps": 147, "drift_in_energy_as_percent_of_the_kick": -0.7}], "course_of_the_weakest_damaging_kick_in_r²SCAN": {"kick_eV": 11.9, "columns": ["fs", "the struck atom's distance from its site, Å", "its kinetic energy, eV", "the cell's potential energy, eV"], "rows": [[7.09, 0.39, 11.33, 0.57], [9.17, 0.5, 11.02, 0.87], [13.43, 0.72, 10.35, 1.53], [17.82, 0.95, 9.69, 2.14], [27.02, 1.39, 8.75, 2.91], [41.72, 2.06, 7.19, 4.28], [62.29, 2.82, 3.88, 7.36], [92.08, 3.56, 1.82, 8.47], [135.87, 4.29, 0.68, 9.35], [203.37, 4.9, 0.62, 8.81], [300.87, 5.75, 0.02, 9.35], [450.87, 5.77, 0.23, 8.62], [675.87, 5.42, 0.13, 8.0]], "highest_potential_energy": {"eV": 9.6, "as_percent_of_the_kick": 81, "fs": 158.4, "the_struck_atom's_distance_from_its_site_Å": 4.54}, "most_kinetic_energy_of_another_atom": {"element": "As", "eV": 0.38, "fs": 405.9}, "closest_approaches_Å": {"As–As": 2.14, "As–Ga": 2.25, "As–In": 2.28, "Ga–Ga": 3.54, "Ga–In": 2.61, "In–In": 3.18}, "error_of_the_PAW_files_for_two_free_atoms_that_close_as_percent_of_the_kick": {"As–As": -0.2}}, "what_it_leaves_in_r²SCAN": {"kick_eV": 11.9, "the_struck_atom_ends": "between sites, 5.6 Å from its start", "empty_sites": [{"element": "As", "from_the_struck_atom's_site_Å": 0.0}], "atoms_out_of_place": 1, "those_atoms": [{"atom": "the struck As (number 2)", "moved_Å": 5.62, "nearest_site": "As", "from_that_site_Å": 2.17, "from_the_nearest_empty_site_or_its_periodic_image_Å": 5.62, "neighbours_Å": [["As", 2.34], ["In", 2.66], ["In", 2.69], ["As", 2.77], ["As", 2.87], ["Ga", 2.96]]}], "atoms_that_took_a_like_atom's_site": 0, "stored_energy_eV": 6.18, "stored_as_percent_of_the_kick": 52}, "energies_by_method": {"about": "Single points in VASP, without spin, on the r²SCAN structures from the kick of 11.9 eV, each less the perfect cell's energy in the same method. They show how far the methods agree on the energies behind the threshold, and aren't thresholds themselves.", "potential_energy_of_its_highest_frame": {"r²SCAN": {"eV": 9.6}, "PBEsol": {"eV": 8.37, "percent_over_r²SCAN": -12.8}, "RPBE": {"eV": 8.68, "percent_over_r²SCAN": -9.6}, "HSE06": {"eV": 9.97, "percent_over_r²SCAN": 3.8}, "with_other_settings": {"r²SCAN on four k-points": {"eV": 9.53, "percent_over_r²SCAN": -0.8}, "r²SCAN at 500 eV, with the PAW files In_d_GW, Ga_d_GW, As_GW": {"eV": 9.58, "percent_over_r²SCAN": -0.2}}, "the_methods_agree_on_its_sign": true}, "energy_stored_in_the_relaxed_damage": {"r²SCAN": {"eV": 6.18}, "PBEsol": {"eV": 5.21, "percent_over_r²SCAN": -15.6}, "RPBE": {"eV": 5.13, "percent_over_r²SCAN": -17.0}, "HSE06": {"eV": 6.42, "percent_over_r²SCAN": 3.9}, "with_other_settings": {"r²SCAN on four k-points": {"eV": 6.15, "percent_over_r²SCAN": -0.5}, "r²SCAN at 500 eV, with the PAW files In_d_GW, Ga_d_GW, As_GW": {"eV": 6.17, "percent_over_r²SCAN": -0.1}}, "the_methods_agree_on_its_sign": true}, "spin": "In r²SCAN, a start from parallel moments on the atoms around the damage finds no lower state with spin."}, "projectiles_from_r²SCAN's_threshold_for_any_damage": {"about": "The least energy with which each could hand a free atom of this element 11.4 eV, in one head-on collision. These aren't a real ion's thresholds: it loses energy on its way in and pushes on several atoms at once, but in a compound can hand on more by way of another element's atom.", "ions_eV": {"H": 218.0, "He": 59.2, "B": 25.9, "F": 17.7, "Ar": 12.6, "As": 11.4, "Xe": 12.3}, "electron_keV": 301.0}, "structures": {"about": "Lengths are in Å, positions are Cartesian, and atoms are counted from 0.", "primitive_cell": {"symbols": ["In", "Ga", "As", "As"], "cell": [[4.1531, 0.0, 0.0], [0.0, 4.1531, 0.0], [0.0, 0.0, 5.9211]], "positions": [[0.0, 0.0, 0.0], [2.0765, 2.0765, 2.9606], [0.0, 2.0765, 1.5979], [2.0765, 0.0, 4.3232]]}, "struck_atom_of_the_primitive_cell": 2, "supercell_in_primitive_vectors": [[3, 0, 2], [0, 3, 2], [-3, 0, 2]], "struck_atom_of_the_supercell": {"number": 2, "starts_at": [-8.306, 2.077, 13.44]}, "supercell_after_the_kick_of_11.9_eV": {"symbols": ["In", "Ga", "As", "As", "In", "Ga", "As", "As", "In", "Ga", "As", "As", "In", "Ga", "As", "As", "In", "Ga", "As", "As", "In", "Ga", "As", "As", "In", "Ga", "As", "As", "In", "Ga", "As", "As", "In", "Ga", "As", "As", "In", "Ga", "As", "As", "In", "Ga", "As", "As", "In", "Ga", "As", "As", "In", "Ga", "As", "As", "In", "Ga", "As", "As", "In", "Ga", "As", "As", "In", "Ga", "As", "As", "In", "Ga", "As", "As", "In", "Ga", "As", "As", "In", "Ga", "As", "As", "In", "Ga", "As", "As", "In", "Ga", "As", "As", "In", "Ga", "As", "As", "In", "Ga", "As", "As", "In", "Ga", "As", "As", "In", "Ga", "As", "As", "In", "Ga", "As", "As", "In", "Ga", "As", "As", "In", "Ga", "As", "As", "In", "Ga", "As", "As", "In", "Ga", "As", "As", "In", "Ga", "As", "As", "In", "Ga", "As", "As", "In", "Ga", "As", "As", "In", "Ga", "As", "As", "In", "Ga", "As", "As", "In", "Ga", "As", "As"], "cell": [[12.4592, 0.0, 11.8422], [0.0, 12.4592, 11.8422], [-12.4592, 0.0, 11.8422]], "positions": [[-8.01, 0.44, 12.27], [-6.41, 1.79, 14.4], [-2.99, 2.12, 11.61], [-6.2, -0.03, 16.14], [-8.79, 3.65, 12.4], [-6.3, 6.14, 14.79], [-8.36, 6.11, 13.42], [-6.3, 3.94, 15.96], [-8.28, 4.13, 17.69], [-6.24, 6.21, 20.7], [-8.31, 6.2, 19.33], [-6.25, 4.15, 22.07], [-8.32, 8.3, 17.76], [-6.26, 10.36, 20.71], [-8.32, 10.38, 19.36], [-6.22, 8.29, 22.08], [-4.15, 0.0, 5.94], [-2.05, 2.08, 8.81], [-4.17, 2.09, 7.54], [-1.98, -0.12, 10.14], [-4.21, -0.28, 11.67], [-1.87, 2.04, 15.01], [-3.97, 1.98, 13.74], [-2.0, -0.07, 16.28], [-4.15, -0.02, 17.77], [-2.08, 2.08, 20.7], [-4.17, 2.07, 19.34], [-2.06, 0.03, 22.1], [-4.4, 4.38, 11.6], [-2.06, 6.2, 14.8], [-4.17, 6.2, 13.46], [-2.03, 4.17, 16.24], [-4.24, 4.08, 17.65], [-2.12, 6.2, 20.66], [-4.2, 6.18, 19.28], [-2.15, 4.16, 22.04], [-4.18, 8.3, 11.86], [-2.07, 10.38, 14.8], [-4.16, 10.38, 13.45], [-2.09, 8.29, 16.15], [-4.19, 8.28, 17.72], [-2.04, 10.28, 20.6], [-4.17, 10.36, 19.33], [-2.08, 8.27, 22.04], [-4.14, 8.28, 23.67], [-2.04, 10.37, 26.68], [-4.14, 10.33, 25.34], [-2.08, 8.3, 28.06], [0.05, 0.04, -0.02], [2.06, 2.35, 2.66], [-0.14, 2.13, 1.56], [2.14, 0.2, 4.13], [0.08, 0.06, 5.8], [2.1, 2.09, 8.87], [0.04, 2.08, 7.48], [2.09, 0.01, 10.23], [0.02, -0.01, 11.85], [2.11, 2.09, 14.81], [0.05, 2.08, 13.45], [2.1, 0.02, 16.18], [0.09, -0.03, 17.85], [2.09, 2.07, 20.81], [0.03, 2.07, 19.4], [2.29, 0.1, 22.31], [-0.02, 4.18, 5.92], [2.08, 6.24, 8.88], [0.0, 6.26, 7.51], [2.07, 4.16, 10.24], [0.0, 4.18, 11.86], [2.1, 6.26, 14.81], [0.02, 6.25, 13.45], [2.09, 4.18, 16.17], [0.05, 4.17, 17.82], [2.07, 6.23, 20.77], [0.01, 6.25, 19.38], [2.07, 4.15, 22.15], [-0.09, 4.19, 23.62], [2.07, 6.29, 26.66], [-0.01, 6.24, 25.28], [2.05, 4.21, 28.0], [0.01, 8.33, 11.85], [2.1, 10.47, 14.78], [0.0, 10.42, 13.43], [2.09, 8.36, 16.13], [0.02, 8.29, 17.72], [2.08, 10.4, 20.69], [0.05, 10.41, 19.25], [2.07, 8.33, 22.08], [-0.02, 8.3, 23.67], [2.09, 10.41, 26.65], [0.01, 10.37, 25.28], [2.06, 8.35, 28.02], [0.02, 8.37, 29.65], [2.16, 10.46, 32.71], [0.07, 10.41, 31.32], [2.1, 8.31, 33.95], [4.14, 0.03, 5.85], [6.22, 2.07, 8.87], [4.16, 2.08, 7.49], [6.24, 0.0, 10.24], [4.16, -0.02, 11.84], [6.21, 2.06, 14.81], [4.16, 2.08, 13.43], [6.23, -0.02, 16.17], [4.17, 0.01, 17.79], [6.23, 2.12, 20.8], [4.15, 2.07, 19.4], [6.14, -0.02, 22.08], [4.15, 4.17, 11.85], [6.23, 6.2, 14.81], [4.17, 6.27, 13.43], [6.22, 4.14, 16.18], [4.15, 4.13, 17.79], [6.1, 6.18, 20.8], [4.1, 6.24, 19.35], [5.81, 4.1, 22.24], [4.18, 8.38, 11.85], [6.2, 10.33, 14.85], [4.18, 10.5, 13.43], [6.23, 8.26, 16.19], [4.13, 8.32, 17.76], [6.22, 10.38, 20.72], [4.15, 10.41, 19.32], [6.2, 8.3, 22.1], [4.13, 8.23, 23.69], [6.22, 10.35, 26.64], [4.15, 10.34, 25.27], [6.19, 8.25, 27.98], [8.32, 0.0, 11.84], [10.31, 2.09, 14.81], [8.27, 2.08, 13.44], [10.38, 0.01, 16.16], [8.27, 4.15, 11.84], [10.39, 6.24, 14.82], [8.31, 6.22, 13.45], [10.36, 4.17, 16.18], [8.29, 4.17, 17.79], [10.36, 6.37, 20.67], [8.22, 6.21, 19.42], [10.43, 4.28, 22.01], [8.28, 8.29, 17.8], [10.39, 10.43, 20.75], [8.31, 10.38, 19.38], [10.37, 8.36, 22.11]]}}, "run_times": ["r²SCAN relaxation of the crystal's own cell in VASP (4 atoms): 435 s on 16 vCPUs (Intel Xeon).", "r²SCAN relaxation in VASP (144 atoms): 983 s on 32 vCPUs (AMD EPYC).", "a leg of a r²SCAN trajectory in VASP, 14 runs (144 atoms): 1,515 to 3,727 s each on 32 vCPUs (AMD EPYC).", "r²SCAN relaxation after a trajectory, in VASP (144 atoms): 1,309 s on 32 vCPUs (AMD EPYC).", "single points in VASP (r²SCAN, PBEsol, RPBE), 3 runs (144 atoms): 316 to 611 s each on 32 vCPUs (AMD EPYC).", "single point in VASP (r²SCAN), 7 runs (144 atoms): 737 to 1,579 s each on 32 vCPUs (AMD EPYC, Intel Xeon).", "single points in VASP (r²SCAN, HSE06), 3 runs (144 atoms): 6,696 to 8,226 s each on 32 vCPUs (AMD EPYC, Intel Xeon).", "r²SCAN single point in VASP, with Bader's charges by critic2 (144 atoms): 457 s on 32 vCPUs (Intel Xeon)."]}